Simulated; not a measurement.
{"formula": "SrCaZnAsP", "space_group": "Cmc2_1", "property": "Bader charges", "method": {"name": "r²SCAN, with Bader's analysis of the density", "program": "our DFT code", "known_error": "In our tests on over 100 crystals, our DFT code's and VASP's mean charges of an element differed by 0.01 e in the median, and by about 0.3 e at most, in perchlorates, where our DFT code's match a calculation with all the electrons."}, "notes": ["A Bader charge is not an oxidation state: in a salt it's usually smaller, and in an alloy it also counts how the atoms share the space.", "Our own script averages the atoms' charges, and gives any maximum of the density on a bond between two like atoms of a non-metal or metalloid to those atoms.", "The remaining notes are on the crystal's structure and ground state.", "The gap in r²SCAN is typically 20 to 30% too narrow, by our tests."], "structure": {"cell": {"a": 4.223, "b": 16.565, "c": 6.88}, "sites": [["Sr", "4a", 0, 0.1988, 0], ["Ca", "4a", 0, 0.0244, 0.2975], ["Zn", "4a", 0, 0.4095, 0.1443], ["As", "4a", 0, 0.1642, 0.5471], ["P", "4a", 0, 0.443, 0.5058]], "relaxed_in": "r²SCAN", "starting_structure": "a calculated one from the Open Quantum Materials Database"}, "values": {"mean_charges_e": {"Sr": 1.44, "Ca": 1.4, "Zn": 0.4, "As": -1.56, "P": -1.68}, "mean_basin_volumes_Å3": {"Sr": 20.6, "Ca": 13.4, "Zn": 16.0, "As": 38.1, "P": 32.3}}, "ground_state": {"method": "r²SCAN", "program": "our DFT code", "energy_above_hull_meV_per_atom": 0, "magnetic_order": "none"}, "run_times": {"this_property": ["Our DFT code, r²SCAN single point with Bader charges (10 atoms, 162 k-points): 24 s on 4 vCPUs (AMD EPYC)."]}}